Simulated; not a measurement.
{"formula": "Fe2TaAl", "space_group": "Fm-3m", "property": "phonon spectrum", "method": {"name": "harmonic phonons by finite displacements in r²SCAN", "program": "The DFT code for the forces and phonopy 4.13 for the interpolation, with our own scripts for the force constants and sums", "known_error": "In our tests of r²SCAN on insulators without moments, the highest optical frequency at Γ, without any longitudinal shift, was typically 1.3% from the measured one (91 crystals) and the entropy at 298 K 1.2% (62), with nine in ten within about 6 and 4%, but one soft polar mode was 30% too low."}, "notes": ["The force constants are from frozen waves at 8 distinct wavevectors, on a superlattice that is at least 16 Å across.", "The LO–TO splitting is from Born charges and ε∞ found by perturbation theory with r²SCAN.", "The optical frequencies at Γ are without the shift of the longitudinal modes.", "The sums over the modes are given whether or not the crystal survives to each temperature, and leave out anharmonicity and thermal expansion.", "An instability between the calculated wavevectors could be missed, as could a weak one to a uniform strain.", "The Debye temperature is that of a Debye spectrum with the same mean frequency, and can lie far from the usual one, which rests on the sound waves.", "The dispersion's lines are in the reciprocal axes of the conventional cell, and run from Γ up to the wave that doubles the primitive cell. A point with * is interpolated, which is least sure for the lowest branches, and can make a real mode imaginary. At ζ = 0 the longitudinal modes have their shift for that direction.", "The values leave out spin–orbit coupling.", "The remaining notes are on the crystal's structure and ground state.", "In an intermetallic compound, boride, carbide or silicide of a transition metal, the gap in r²SCAN can be too wide as well as too narrow."], "structure": {"cell": {"a": 5.865}, "sites": [["Fe", "8c", 0.25, 0.25, 0.25], ["Ta", "4a", 0, 0, 0], ["Al", "4b", 0.5, 0.5, 0.5]], "relaxed_in": "r²SCAN", "starting_structure": "a calculated one from the Open Quantum Materials Database"}, "values": {"has_imaginary_modes": false, "highest_frequency_cm-1": 399, "optical_frequencies_at_gamma_cm-1": [223, 223, 223, 311, 311, 311, 349, 349, 349], "highest_longitudinal_frequency_at_gamma_cm-1": 391, "frequencies_at_zone_boundary_cm-1": {"L": [135, 135, 190, 240, 240, 257, 257, 270, 314, 356, 356, 358], "X": [145, 145, 160, 242, 242, 253, 253, 275, 306, 357, 357, 385]}, "dispersion_cm-1": {"(ζ, 0, 0)": {"ζ = 0": [0, 0, 0, 223, 223, 265, 311, 311, 311, 349, 349, 392], "ζ = 1/4*": [55, 55, 90, 224, 224, 263, 300, 300, 308, 351, 351, 395], "ζ = 1/2": [103, 103, 153, 229, 229, 261, 278, 278, 298, 356, 356, 399], "ζ = 3/4*": [135, 135, 166, 236, 236, 261, 261, 283, 285, 358, 358, 394], "ζ = 1": [145, 145, 160, 242, 242, 253, 253, 275, 306, 357, 357, 385]}, "(ζ, ζ, 0)": {"ζ = 0": [0, 0, 0, 223, 223, 265, 311, 311, 311, 349, 349, 392], "ζ = 1/4*": [74, 76, 121, 225, 226, 260, 297, 300, 304, 352, 352, 386], "ζ = 1/2": [125, 133, 167, 230, 242, 267, 274, 278, 307, 353, 357, 364], "ζ = 3/4*": [144, 155, 157, 244, 248, 253, 268, 272, 294, 356, 362, 373], "ζ = 1": [145, 145, 160, 242, 242, 253, 253, 275, 306, 357, 357, 385]}, "(ζ, ζ, ζ)": {"ζ = 0": [0, 0, 0, 223, 223, 265, 311, 311, 311, 349, 349, 392], "ζ = 1/8*": [48, 48, 79, 224, 224, 264, 305, 305, 309, 351, 351, 388], "ζ = 1/4": [90, 90, 142, 227, 227, 262, 290, 290, 311, 353, 353, 377], "ζ = 3/8*": [122, 122, 178, 233, 233, 266, 270, 270, 314, 355, 355, 363], "ζ = 1/2": [135, 135, 190, 240, 240, 257, 257, 270, 314, 356, 356, 358]}}, "density_of_states": {"bin_width_cm-1": 20, "percent_of_modes": [0, 0, 0, 1, 1, 2, 7, 8, 6, 0, 0, 9, 12, 16, 8, 4, 0, 14, 8, 3]}, "mean_frequency_cm-1": 257, "mean_frequency_by_element_cm-1": {"Fe": 265, "Ta": 161, "Al": 340}, "debye_temperature_of_the_mean_frequency_K": 494, "widest_gap_cm-1": 35, "branch_groups": [{"branches": 3, "range_cm-1": [0, 190], "kinetic_energy_percent": {"Ta": 85, "Fe": 12}}, {"branches": 6, "range_cm-1": [223, 314], "kinetic_energy_percent": {"Fe": 87}}, {"branches": 3, "range_cm-1": [349, 399], "kinetic_energy_percent": {"Al": 82, "Fe": 15}}], "zero_point_energy_meV_per_atom": 47.9, "vibrational_free_energy_meV_per_atom": {"50 K": 48, "100 K": 46, "200 K": 36, "298 K": 17, "600 K": -82, "1000 K": -272}, "vibrational_entropy_J_per_K_mol_atoms": {"50 K": 0.8, "100 K": 4.7, "200 K": 14.7, "298 K": 22.8, "600 K": 39.0, "1000 K": 51.5}, "isochoric_heat_capacity_J_per_K_mol_atoms": {"50 K": 2.4, "100 K": 9.7, "200 K": 18.7, "298 K": 21.8, "600 K": 24.1, "1000 K": 24.6}, "isochoric_specific_heat_at_298_K_J_per_g_K": 0.272, "mean_on_site_force_constant_N_per_m": {"Fe": 238, "Ta": 307, "Al": 188}, "rms_displacement_along_one_axis_at_298_K_Å": {"Fe": 0.052, "Ta": 0.047, "Al": 0.059}, "rms_displacement_along_one_axis_at_0_K_Å": {"Fe": 0.035, "Ta": 0.025, "Al": 0.044}}, "ground_state": {"method": "r²SCAN", "program": "dft", "energy_above_hull_meV_per_atom": 0, "magnetic_order": "none"}, "notes_on_the_results": {"notes": ["The zone's boundary is listed only where a wave doubles the cell. The softest mode there has 88% of its kinetic energy on Ta and 12% on Fe, and moves the atoms mostly across the wavevector. Ta moves furthest."]}, "run_times": {"this_property": ["r²SCAN single point, 3 runs (4 atoms, 1,024 k-points): 7 to 27 s each on 4 vCPUs (AMD EPYC), summing to 58 s.", "r²SCAN single point, 16 runs: from 17 s (8 atoms, 512 k-points) to 47 s (16 atoms, 256 k-points) on 16 vCPUs (AMD EPYC), summing to 7.7 min.", "r²SCAN DFPT permittivity and Born charges with their ground state (4 atoms, 9×9×9 k-mesh, further k-points of its own for the field's response): 17 s on 4 vCPUs (AMD EPYC).", "phonopy, phonon spectrum and thermal properties from given force constants (4 atoms): 2 s on 4 vCPUs (AMD EPYC).", "phonopy, phonon density of states from given force constants (4 atoms): 3 s on 4 vCPUs (AMD EPYC).", "phonopy, phonon dispersion from given force constants (4 atoms): 1 s on 4 vCPUs (AMD EPYC).", "Together these used 2.1 vCPU-hours."]}}